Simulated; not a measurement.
{"property": "XPS core-level shifts at a defect", "host": "β-Ga₂O₃", "formula": "Ga2O3", "space_group": "C2/m", "defect": "Ca on a site of Ga next to an interstitial Ga", "symbol": "Ca_Ga–Ga_i(+2)", "charge": 2, "series": ["Core-level shifts of Ca in β-Ga₂O₃", "Core-level shifts of the host's atoms around a guest on a site of Ga next to an interstitial Ga in β-Ga₂O₃"], "method": "Every value is calculated by DFT, and not measured, in the plane-wave PAW program VASP 6.6.1. The cell has 170 sites, on a lattice from r²SCAN in our DFT code, with one mean-value k-point, a cutoff of 410 eV, a finer grid for the density than usual and the PAW files Ca_sv, Ga_d_GW and O. The start is the lowest state of this charge in an earlier search of many sites, shapes and spins, in r²SCAN and HSE06. Its relaxation is in the meta-GGA r²SCAN, as a closed shell. That state's bonds, charges and core levels are used to choose at most three atoms, within 5.5 Å of the defect. On that structure, r²SCAN, the screened hybrid HSE06 and the GGA PBEsol give each one's binding energy as the difference of two total energies (ΔSCF), without and with a whole core hole. Its electron leaves the cell, the valence electrons relax, and the atoms and the other core electrons are held. The hole has no spin, and there is no spin–orbit coupling. Such an energy holds a constant of the PAW file, so only its shift is given, from a reference in the same supercell. Our own code aligns each cell with the perfect one by its far atoms' core levels, and takes out the potential of a charged defect's images, as Kumagai and Oba's point charges (Phys. Rev. B 89, 195205) in the crystal's calculated static permittivity. Bader charges are from critic2, with the smooth valence density summed in the whole density's basins, so they can differ from all-electron ones. The warm-ups start from neutral atoms' density, which in a charged cell draws a harmless warning from VASP's mixer (BRMIX).", "definitions": "A positive shift is to a higher binding energy. It's that between two peaks of one sample, with one Fermi level, in the limit of few defects. A defect that moves the Fermi level also moves all the peaks together, which isn't counted. A charged defect's own potential is counted, with no screening by free carriers or by a nearby defect of the other sign. The initial-state part is from the Kohn–Sham core level in the ground state, and the screening part is the rest, which is negative where the electrons screen the hole better than at the reference. The final state is the one that an SCF with a closed shell reached, and there are no satellites, widths or intensities. Few atoms lie beside a dilute defect, so a shift doesn't show that its peak could be seen. A small v is a vacancy.", "lab_check": "This method missed its lab check, whose mark was a mean miss of 25%. On 36 shifts of a host's atom with one or two known bonds changed, r²SCAN's mean miss was 0.63 eV, or 56% of the measured shifts' mean size (59% in HSE06 and 52% in PBEsol). Of the 34 that were measured at 0.3 eV or more, it gave 33 the right sign and 1 almost no shift, but it gave the smaller shift of Si–H in silicon the wrong sign. All are lines of O, C, Si, Ge or As, so no metal's line was checked, and none was measured at a lone defect in a bulk crystal. They are of the same bond at a surface, at an interface or in a film, where its strain, screening and charge differ. Our shift was too large in 13 of the 14 where our defect was charged (mostly O–H), and too small in 15 of the 22 where it was neutral. On 6 shifts between two forms of a guest, mostly in heavily doped or implanted samples, r²SCAN's mean miss was 2.55 eV (89%), with every sign right. Most of that miss is from two shifts in SiO₂ between forms of opposite charge, which it made about 2.5 times too large.", "known_error": "In our tests in r²SCAN, a cell about twice as large moved 35 shifts at 16 charged defects by a mean 0.02 eV (1.5% of their mean size) and at most 0.08, and 12 shifts at 6 neutral ones by a mean 0.04 eV (6%) and at most 0.15, at a deep defect in silicon. A cutoff of 600 eV with harder PAW files for the light elements moved 20 shifts by a mean 0.01 eV (0.7%). Like atoms' core levels in the perfect cells differ by up to 0.04 eV, and mostly by under 0.01, so a shift of under 0.1 eV means little. Searching 61 defects again, with three times the random moves, found a lower state at 7 of their 183 stable charges (4%).", "lines": [{"line": "Ca 2p", "atom": "Ca3", "which": "the defect's own Ca", "neighbours_in_r²SCAN": "7 O at 2.05 to 2.59 Å", "Bader_charge_in_r²SCAN_e": 1.53, "against": "the line of Ca_Ga(-1) in the same crystal", "shift_eV": {"r²SCAN": 1.56, "HSE06": 1.62, "PBEsol": 1.47}, "agreement_between_methods": "The three methods agree on the sign. They span 0.15 eV, or 10% of their mean size.", "parts_in_r²SCAN_eV": {"initial_state": 1.73, "screening": -0.17}, "alignment_and_images_included_in_r²SCAN_eV": 0.94, "reference_sites_in_r²SCAN": [{"neighbours": "6 O at 2.16 to 2.32 Å", "Bader_charge_e": 1.55}]}, {"line": "Ga 2p", "atom": "Ga1", "which": "part of the defect itself, on no site of Ga's own or sharing one", "neighbours_in_r²SCAN": "4 O at 1.77 to 1.89 Å", "Bader_charge_in_r²SCAN_e": 1.84, "against": "the mean line of Ga's sites in the perfect crystal", "shift_eV": {"r²SCAN": 1.24, "HSE06": 1.26, "PBEsol": 1.2}, "agreement_between_methods": "The three methods agree on the sign. They span 0.06 eV, or 5% of their mean size.", "parts_in_r²SCAN_eV": {"initial_state": 1.4, "screening": -0.16}, "alignment_and_images_included_in_r²SCAN_eV": 0.66, "reference_sites_in_r²SCAN": [{"share": 0.5, "neighbours": "4 O at 1.84 to 1.87 Å", "Bader_charge_e": 1.91, "shift_from_the_mean_eV": 0.04}, {"share": 0.5, "neighbours": "6 O at 1.94 to 2.08 Å", "Bader_charge_e": 2.0, "shift_from_the_mean_eV": -0.04}]}, {"line": "O 1s", "atom": "O5", "which": "the O whose bonds the defect changes most, or one of several such, which is on or near a site of its own, 1.8 Å from the nearest part of the defect", "neighbours_in_r²SCAN": "4 Ga at 1.88 to 2.22 Å and 1 Ca at 2.59 Å", "Bader_charge_in_r²SCAN_e": -1.32, "against": "the line of O on the same kind of site in the perfect crystal", "shift_eV": {"r²SCAN": 1.28, "HSE06": 1.32, "PBEsol": 1.21}, "shift_from_the_mean_line_of_all_its_sites_eV": {"r²SCAN": 1.38, "HSE06": 1.42, "PBEsol": 1.32}, "agreement_between_methods": "The three methods agree on the sign. They span 0.11 eV, or 9% of their mean size.", "parts_in_r²SCAN_eV": {"initial_state": 1.3, "screening": -0.02}, "alignment_and_images_included_in_r²SCAN_eV": 0.67, "reference_sites_in_r²SCAN": [{"is_this_atom's": true, "share": 0.33, "neighbours": "4 Ga at 1.87 to 2.08 Å", "Bader_charge_e": -1.31, "shift_from_the_mean_eV": 0.1}, {"share": 0.33, "neighbours": "3 Ga at 1.84 to 1.94 Å", "Bader_charge_e": -1.3, "shift_from_the_mean_eV": 0.12}, {"share": 0.33, "neighbours": "3 Ga at 1.84 to 1.94 Å", "Bader_charge_e": -1.3, "shift_from_the_mean_eV": -0.22}]}], "structure_in_r²SCAN": {"shape": "One Ga lies between the sites, with 4 O at 1.77 to 1.89 Å. One Ga lies between the sites, with 6 O at 1.84 to 2.27 Å and 1 Ga at 2.55 Å. One Ca lies 0.71 Å from a 6-fold site of Ga, with 7 O at 2.05 to 2.59 Å. A 4-fold site of Ga is empty, 1.71 Å from the Ga, 1.37 Å from the Ga and 3.95 Å from the Ca. The empty site of Ga is of kind 1 of 2, which has 4 O at 1.84 to 1.87 Å in the perfect crystal. The site of Ga that holds Ca is of kind 2 of 2, which has 6 O at 1.94 to 2.07 Å in the perfect crystal.", "largest_force_eV_per_Å": 0.03, "triplet_above_the_closed_shell_at_this_structure_and_k_point_eV": 3.55, "nearest_and_most_shifted_atoms": {"columns": "atom, x, y and z (Å from the defect's middle), Bader charge (e), and initial-state shift (eV; Ca 2p, Ga 2p and O 1s) from its own site in the perfect crystal, or for one of the defect's own atoms from its reference", "rows": ["Ga1 -0.422 0.009 -0.967 +1.84 +1.40", "Ga2 1.848 0.010 0.788 +1.94 +1.20", "Ca3 -2.622 -0.015 0.593 +1.53 +1.73", "O4 0.788 0.007 -2.257 -1.27 +0.89", "O5 -0.045 0.004 0.870 -1.32 +1.30", "O6 2.259 -1.501 -0.172 -1.29 +0.49", "O7 2.279 1.523 -0.161 -1.29 +0.52", "O8 -1.612 1.467 -1.048 -1.31 +1.28", "O9 -1.599 -1.466 -1.032 -1.31 +1.30", "O10 -4.384 0.002 -0.457 -1.33 -0.53", "O11 3.782 0.006 1.571 -1.33 +0.83", "O12 -2.200 1.781 1.759 -1.32 +0.30", "O13 -2.191 -1.795 1.784 -1.32 +0.30", "O14 1.646 1.390 2.545 -1.31 +1.19", "O15 1.657 -1.407 2.551 -1.31 +1.17", "Ga16 2.783 -0.005 3.163 +1.88 +1.20"]}, "references": {"Ca_Ga(-1)": "One Ca lies on a 6-fold site of Ga, with 6 O at 2.16 to 2.32 Å. The site of Ga that holds Ca is of kind 2 of 2, which has 6 O at 1.94 to 2.07 Å in the perfect crystal."}, "primitive_cell_Å": ["0.0000 3.0398 0.0000", "-1.3888 0.0000 5.6410", "6.1283 -1.5199 0.0022"], "supercell_matrix": [[-2, -2, -1], [-4, 1, 0], [1, -1, -2]], "nearest_image_Å": 12.6}, "run_times": ["r²SCAN relaxation in VASP, with core levels and a triplet's single point, 2 runs (170 to 171 atoms): 1,844 to 2,406 s each on 16 vCPUs (AMD EPYC).", "r²SCAN relaxation of the perfect cell in VASP, with core levels (170 atoms): 1,010 s on 16 vCPUs (AMD EPYC).", "r²SCAN single point in VASP, and its Bader charges in critic2, 3 runs (170 to 171 atoms): 614 to 1,693 s each on 16 vCPUs (AMD EPYC, Intel Xeon).", "r²SCAN single points without a core hole and with each, in VASP, from a semilocal warm-up, 4 runs (170 to 171 atoms): 704 to 2,742 s each on 16 vCPUs (AMD EPYC).", "HSE06 single point without a core hole, in VASP, from a semilocal warm-up, 3 runs (170 to 171 atoms): 2,408 to 2,916 s each on 16 vCPUs (AMD EPYC, Intel Xeon).", "HSE06 single point with a core hole, in VASP, from a semilocal warm-up, 9 runs (170 to 171 atoms): 1,899 to 4,214 s each on 16 vCPUs (AMD EPYC, Intel Xeon).", "PBEsol single points without a core hole and with each, in VASP, from a semilocal warm-up, 4 runs (170 to 171 atoms): 655 to 2,058 s each on 16 vCPUs (AMD EPYC, Intel Xeon).", "PBEsol single point without a core hole, in VASP, from a semilocal warm-up (170 atoms): 371 s on 16 vCPUs (AMD EPYC)."]}